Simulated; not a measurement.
{"material": "amorphous SiO₂/largely crystalline HfO₂ with an oxide layer of 75% Na and 25% Ga", "family": "dipole layers between amorphous silica and largely crystalline hafnia", "design": {"dopant": "Ga", "codopant": "Na", "share": 75}, "added_cations_1e14_per_cm2": {"Ga": 1.81, "Na": 5.44}, "method": "Learned potentials made this structure. NEP89 quenched the two films, and PET-MAD relaxed them, and then, with every mass set to 25 u, melted the middle of the stack at 5000 K, held it at 3200 K for 4.5 ps, cooled it to 1400 K in 9 ps and then to 100 K, and relaxed it. r²SCAN at 500 eV (PAW, Γ point, dipole correction) then relaxed it for up to 12 steps, towards 0.12 eV/Å. Atoms tagged 0 stayed where the potentials put them, and those tagged 2 moved as one body. The undoped stacks' and crystalline oxides' values were calculated beforehand in the DFT code, with the same PAW files. A threshold shift is the vacuum step of a blank, which is the same stack with a layer of HfO₂, less this stack's.", "check_against_measurements": "This method missed its check: for six elements, differences between mean shifts were 0.32 V off, where 0.25 was allowed and predicting no change gives 0.44. That supports a large change's direction, and not its size. The other quantities are unchecked. No measured shift was compared for Ga. No measured shift was compared for Na.", "limits": "There is no silicon channel, gate metal or fixed charge, and the layer was put at the interface by hand. The potentials have no explicit long-range electrostatics. PET-MAD's energies favour large dipoles more than r²SCAN's do, so it probably exaggerates differences between layers. The slab's free faces can set its gap. The melt's height is fixed by an assumed volume for each oxide, which the added thickness mostly repeats.", "note": "This is one small glass. Its step scatters from glass to glass by 0.6 to 1.2 V, depending on the layer, so only the mean of many is a prediction. A state's shares are as the DFT code divides it among the atoms, and another division would give other shares.", "zero_of_the_shifts": "The blank only adds HfO₂ to HfO₂, which should shift nothing, yet its vacuum step lies 0.26 ± 0.05 V from that of the stack with no layer, for an unknown cause. So the zero of these shifts is unsure by about that much, and those from the blank were mostly more negative than the measured ones.", "threshold_shift_of_all_cells_V": {"mean": -1.174, "standard_error": 0.081, "cells": 125, "mean_from_the_stack_with_no_layer": -0.91}, "r2SCAN": {"vacuum_step_hafnia_less_silica_eV": 0.468, "slab_gap_eV": 3.179, "highest_filled_state_shares": {"Si": 0.0, "O": 0.93, "Hf": 0.06, "Na": 0.0, "Ga": 0.0}, "lowest_empty_state_shares": {"Si": 0.34, "O": 0.62, "Hf": 0.0, "Na": 0.02, "Ga": 0.01}, "threshold_shift_V": -2.247, "largest_force_left_eV_per_angstrom": 0.673, "dopants": {"Ga": {"effective_coordination_number": 3.98, "oxygen_bond_angstrom": 1.85, "share_of_its_oxygens_on_Si": 0.75, "share_of_its_oxygens_on_Hf": 0.38}, "Na": {"effective_coordination_number": 4.39, "oxygen_bond_angstrom": 2.352, "share_of_its_oxygens_on_Si": 0.58, "share_of_its_oxygens_on_Hf": 0.54}}, "Si_O_Si_bridges": 43, "oxygens_on_one_Si": 10, "O_O_bonds": 0}, "structure_from_the_learned_potentials": {"cell_angstrom": [10.5, 10.5, 28.0], "elements": "Si O O Si O O O O O O O O O O Si O O O O Si O Si O Si O O O Si O O Si O Si Si O O O O O Si O O Si Si Si Si Si O O O O O O Si Si O O O Si Si Si Si O O O O O O Si Si O O O O O Hf O O Hf Hf O O O Hf Hf O Hf O Hf O O Hf O O O O O O O O O O Hf Hf O Hf O Hf Hf Hf O O Hf O O O O O O O O Hf O O O O O O Hf O O Hf O Hf Hf O Hf O Hf Hf Hf O O O O Na Na Ga O Ga Na O O O Na O Na Na", "tags": "01100000110010110111111101010010011001101110101111100110110000110000011012222112121222122211122222122121112111112111221112112121122211112221212211111111111111", "positions_angstrom": [[5.218, 5.362, 8.026], [1.248, 6.48, 11.884], [9.861, 2.848, 9.12], [4.324, 3.213, 6.137], [1.137, 1.319, 5.953], [6.629, 0.207, 6.156], [0.399, 10.289, 8.107], [4.559, 6.758, 7.467], [1.742, 2.846, 10.36], [4.661, 0.151, 13.092], [2.836, 3.386, 5.496], [2.194, 7.564, 6.683], [0.513, 7.536, 9.66], [7.838, 1.337, 8.273], [0.906, 3.399, 9.119], [9.646, 5.527, 10.505], [4.456, 1.588, 6.266], [9.151, 9.237, 9.921], [6.378, 6.868, 11.308], [8.816, 1.631, 12.412], [5.182, 5.288, 9.612], [4.379, 9.835, 9.483], [3.563, 0.316, 10.489], [6.401, 3.007, 11.413], [0.028, 6.51, 5.535], [10.273, 9.754, 12.261], [10.154, 7.907, 7.688], [10.152, 6.166, 11.983], [5.563, 3.87, 5.261], [4.366, 4.037, 7.56], [3.939, 9.221, 13.666], [4.326, 9.26, 6.315], [7.028, 4.199, 5.963], [10.359, 6.022, 9.076], [9.189, 7.455, 12.08], [3.38, 8.829, 8.679], [7.637, 2.713, 6.171], [5.426, 9.055, 10.397], [5.032, 2.132, 11.327], [1.472, 2.885, 6.232], [3.817, 5.963, 11.734], [7.472, 9.239, 11.996], [6.106, 8.41, 11.71], [0.607, 7.782, 6.365], [2.494, 5.799, 12.662], [0.201, 0.11, 6.486], [9.067, 8.98, 11.565], [5.957, 4.463, 11.967], [10.096, 2.594, 12.463], [7.428, 2.535, 12.526], [5.104, 8.249, 12.983], [1.792, 2.91, 7.823], [9.182, 0.542, 6.174], [5.289, 5.694, 11.169], [8.458, 2.12, 9.542], [9.522, 5.233, 7.584], [7.197, 3.097, 9.994], [2.659, 1.62, 12.688], [10.381, 8.952, 8.92], [7.81, 1.194, 6.671], [5.103, 0.162, 6.708], [3.623, 8.076, 7.254], [1.126, 5.012, 9.002], [8.69, 1.149, 10.829], [5.194, 0.178, 8.315], [0.514, 9.245, 5.651], [6.644, 5.122, 7.258], [0.252, 3.848, 5.759], [9.777, 5.136, 5.997], [3.938, 1.045, 11.938], [1.999, 4.254, 12.98], [8.309, 4.967, 5.275], [0.558, 2.135, 18.969], [5.634, 8.715, 20.914], [5.635, 5.996, 20.73], [2.137, 7.25, 22.311], [2.136, 5.997, 20.73], [2.468, 9.171, 13.069], [9.045, 6.176, 18.53], [5.632, 1.995, 22.303], [7.489, 10.168, 19.112], [3.882, 0.702, 22.668], [1.888, 7.94, 17.702], [7.383, 9.833, 21.2], [0.384, 4.588, 21.217], [2.131, 3.47, 20.921], [3.73, 9.009, 17.301], [7.38, 3.142, 22.737], [9.131, 1.995, 22.306], [9.134, 3.473, 20.924], [8.694, 0.746, 13.728], [1.02, 4.951, 14.916], [2.205, 10.447, 17.006], [7.383, 8.397, 22.733], [2.127, 0.746, 20.716], [9.138, 6.001, 20.736], [9.13, 0.748, 20.717], [2.136, 8.717, 20.913], [2.61, 6.211, 14.2], [0.382, 3.142, 22.739], [5.632, 0.744, 20.716], [5.636, 9.979, 17.226], [3.884, 4.585, 21.21], [2.152, 1.08, 18.708], [0.38, 5.404, 19.026], [5.637, 5.798, 18.496], [3.885, 8.398, 22.732], [2.198, 6.019, 18.38], [7.679, 3.686, 17.014], [9.629, 1.707, 15.387], [4.347, 7.136, 17.659], [3.834, 4.954, 19.086], [5.635, 7.249, 22.312], [9.099, 10.466, 16.841], [6.006, 4.848, 16.8], [0.641, 3.034, 15.041], [7.38, 0.7, 22.672], [3.887, 5.954, 22.684], [7.12, 7.26, 18.469], [1.829, 5.177, 16.653], [3.816, 9.959, 19.116], [3.885, 9.833, 21.196], [7.496, 4.771, 19.05], [9.429, 2.513, 17.209], [7.385, 5.954, 22.69], [0.368, 8.097, 15.106], [9.135, 8.72, 20.922], [0.319, 10.102, 18.934], [9.293, 1.097, 18.64], [5.634, 3.469, 20.918], [0.392, 5.954, 22.693], [2.13, 1.995, 22.304], [7.934, 2.896, 15.219], [5.6, 0.921, 18.64], [7.538, 8.889, 17.367], [8.966, 5.272, 16.755], [0.386, 9.835, 21.198], [0.379, 0.7, 22.673], [9.137, 7.252, 22.318], [0.429, 9.219, 16.836], [7.384, 4.587, 21.215], [3.924, 1.953, 18.319], [3.882, 3.143, 22.733], [0.389, 8.398, 22.732], [9.459, 7.944, 17.601], [5.117, 6.783, 15.404], [8.915, 7.033, 15.12], [0.76, 9.341, 13.792], [9.932, 5.431, 13.429], [1.348, 2.755, 12.145], [3.756, 2.491, 9.238], [7.132, 2.115, 18.246], [0.545, 0.184, 15.073], [7.151, 8.248, 15.602], [6.852, 10.094, 14.354], [4.014, 9.024, 15.242], [2.414, 1.452, 15.142], [7.888, 4.429, 13.684]]}, "structure_after_r2SCAN": {"cell_angstrom": [10.5, 10.5, 28.0], "elements": "Si O O Si O O O O O O O O O O Si O O O O Si O Si O Si O O O Si O O Si O Si Si O O O O O Si O O Si Si Si Si Si O O O O O O Si Si O O O Si Si Si Si O O O O O O Si Si O O O O O Hf O O Hf Hf O O O Hf Hf O Hf O Hf O O Hf O O O O O O O O O O Hf Hf O Hf O Hf Hf Hf O O Hf O O O O O O O O Hf O O O O O O Hf O O Hf O Hf Hf O Hf O Hf Hf Hf O O O O Na Na Ga O Ga Na O O O Na O Na Na", "tags": "01100000110010110111111101010010011001101110101111100110110000110000011012222112121222122211122222122121112111112111221112112121122211112221212211111111111111", "positions_angstrom": [[5.218, 5.362, 8.026], [1.444, 6.648, 11.708], [9.793, 2.939, 8.953], [4.324, 3.213, 6.137], [1.137, 1.319, 5.953], [6.629, 0.207, 6.156], [0.399, 10.289, 8.107], [4.559, 6.758, 7.467], [1.533, 2.708, 10.348], [4.893, 0.339, 12.865], [2.836, 3.386, 5.496], [2.194, 7.564, 6.683], [0.55, 7.571, 9.625], [7.838, 1.337, 8.273], [0.858, 3.387, 9.1], [9.704, 5.64, 10.53], [4.456, 1.588, 6.266], [9.197, 9.324, 9.908], [6.639, 6.992, 11.145], [8.873, 1.765, 12.423], [5.205, 5.333, 9.61], [4.38, 9.857, 9.475], [3.589, 0.412, 10.413], [6.411, 3.133, 11.364], [0.028, 6.51, 5.535], [10.484, 9.969, 12.145], [10.154, 7.907, 7.688], [10.374, 6.344, 11.932], [5.563, 3.87, 5.261], [4.366, 4.037, 7.56], [4.273, 9.417, 13.499], [4.326, 9.26, 6.315], [7.028, 4.199, 5.963], [10.395, 6.04, 9.073], [9.413, 7.643, 12.088], [3.38, 8.829, 8.679], [7.637, 2.713, 6.171], [5.486, 9.135, 10.369], [5.006, 2.341, 11.204], [1.472, 2.885, 6.232], [4.076, 6.454, 11.756], [7.649, 9.412, 11.907], [6.332, 8.523, 11.606], [0.607, 7.782, 6.365], [2.677, 5.92, 12.482], [0.201, 0.11, 6.486], [9.243, 9.153, 11.556], [6.07, 4.616, 11.927], [10.168, 2.72, 12.651], [7.412, 2.562, 12.474], [5.453, 8.399, 12.958], [1.792, 2.91, 7.823], [9.182, 0.542, 6.174], [5.443, 5.883, 11.13], [8.465, 2.185, 9.502], [9.522, 5.233, 7.584], [7.223, 3.17, 9.951], [2.715, 1.682, 12.63], [10.381, 8.952, 8.92], [7.81, 1.194, 6.671], [5.103, 0.162, 6.708], [3.623, 8.076, 7.254], [1.134, 5.003, 8.989], [8.849, 1.316, 10.827], [5.194, 0.178, 8.315], [0.514, 9.245, 5.651], [6.644, 5.122, 7.258], [0.252, 3.848, 5.759], [9.777, 5.136, 5.997], [3.981, 1.192, 11.824], [2.597, 4.349, 12.225], [8.309, 4.967, 5.275], [1.283, 2.776, 18.635], [6.392, 9.405, 20.651], [6.393, 6.686, 20.467], [2.895, 7.941, 22.048], [2.894, 6.687, 20.467], [2.82, 9.247, 12.9], [9.81, 6.766, 18.315], [6.39, 2.685, 22.04], [8.204, 10.847, 18.835], [4.64, 1.392, 22.405], [2.592, 8.488, 17.448], [8.141, 10.523, 20.937], [1.142, 5.278, 20.954], [2.889, 4.16, 20.658], [4.397, 9.578, 17.103], [8.138, 3.833, 22.474], [9.889, 2.685, 22.043], [9.891, 4.164, 20.662], [8.833, 0.89, 13.748], [1.152, 5.325, 15.188], [2.87, 11.02, 16.748], [8.141, 9.087, 22.471], [2.885, 1.437, 20.454], [9.896, 6.692, 20.473], [9.888, 1.438, 20.454], [2.894, 9.407, 20.65], [2.593, 6.201, 14.043], [1.139, 3.832, 22.476], [6.39, 1.434, 20.453], [6.325, 10.587, 16.923], [4.641, 5.275, 20.947], [2.878, 1.71, 18.43], [1.11, 6.012, 18.832], [6.405, 6.417, 18.242], [4.643, 9.089, 22.469], [2.969, 6.579, 18.17], [8.398, 4.263, 16.713], [10.113, 2.102, 15.044], [5.056, 7.72, 17.461], [4.626, 5.547, 18.838], [6.392, 7.939, 22.05], [9.791, 11.003, 16.616], [6.842, 5.566, 16.49], [1.189, 3.434, 14.691], [8.138, 1.391, 22.41], [4.645, 6.644, 22.422], [7.866, 7.87, 18.299], [2.456, 5.543, 16.607], [4.546, 10.609, 18.853], [4.642, 10.524, 20.933], [8.29, 5.378, 18.745], [10.103, 3.041, 16.844], [8.143, 6.644, 22.427], [0.829, 8.544, 14.985], [9.893, 9.41, 20.659], [1.052, 10.74, 18.686], [10.065, 1.692, 18.378], [6.392, 4.16, 20.655], [1.15, 6.645, 22.43], [2.888, 2.685, 22.041], [8.479, 3.413, 14.948], [6.302, 1.539, 18.353], [8.257, 9.478, 17.164], [9.937, 5.801, 16.424], [1.143, 10.526, 20.935], [1.137, 1.391, 22.41], [9.895, 7.942, 22.055], [1.11, 9.748, 16.588], [8.141, 5.278, 20.952], [4.635, 2.568, 17.988], [4.639, 3.833, 22.471], [1.146, 9.088, 22.469], [10.176, 8.543, 17.487], [5.952, 7.354, 15.219], [9.369, 7.514, 14.661], [1.152, 9.69, 13.575], [10.202, 5.62, 13.359], [1.448, 2.965, 12.221], [3.641, 2.634, 9.304], [7.746, 2.791, 17.903], [1.096, 0.627, 14.752], [7.771, 8.739, 15.472], [6.869, 10.56, 14.498], [4.492, 9.414, 15.07], [2.959, 1.986, 14.944], [8.143, 4.683, 13.256]]}, "run_times": ["melt and quench of 2 cells with the learned potential PET-MAD, 64 runs (158 atoms): 2,685 to 6,241 s each on 4 vCPUs (AMD EPYC, Intel Xeon).", "r²SCAN relaxation, 125 runs (158 atoms): 138 to 780 s each on 16 vCPUs (AMD EPYC, Intel Xeon).", "HSE06 single point, 4 runs (158 atoms): 514 to 1,085 s each on 16 vCPUs (AMD EPYC, Intel Xeon)."]}